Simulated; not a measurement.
{"formula": "RbNaO", "space_group": "P4/nmm", "property": "dielectric response", "method": {"name": "r²SCAN perturbation theory, at 0 K", "program": "dft", "known_error": "In our tests against measurements, in r²SCAN, electronic permittivities of main-group and closed-shell compounds were typically 4% too high (65 crystals), and static ones under 20 were 4% off (85, mostly measured at room temperature)."}, "notes": ["The indices and the reflectance, at normal incidence, hold well below the gap and above the vibrations, and the polarisability is by Clausius and Mossotti's relation. A single permittivity is a mean over directions, and the single index and the reflectance follow from the mean electronic permittivity. The principal indices are listed lowest first, and the birefringence is their spread.", "Tensors have x along a and y in the plane of a and b, and a Born tensor is that of the atom at its site's listed position, with a row for each direction of the field.", "The listed frequencies are harmonic, at Γ and transverse, with each degenerate set given once. Stability away from Γ wasn't calculated.", "The remaining notes are on the crystal's structure and ground state.", "The gap in r²SCAN is typically 20 to 30% too narrow, by our tests."], "caution": "The crystal's structure or ground state is in some doubt; see the notes after the results.", "values": {"static_permittivity": 11.9, "electronic_permittivity": 3.11, "ionic_permittivity": 8.77, "refractive_index": 1.76, "principal_refractive_indices": [1.756, 1.756, 1.78], "birefringence": 0.024, "reflectance_below_the_gap": 0.076, "electronic_polarisability_Å3_per_formula_unit": 5.26, "static_permittivity_tensor": [[12.8, 0, 0], [0, 12.8, 0], [0, 0, 10.1]], "electronic_permittivity_tensor": [[3.08, 0, 0], [0, 3.08, 0], [0, 0, 3.17]], "born_charges_e": [{"site": "Rb", "mean": 1.11, "tensor": [[1.12, 0, 0], [0, 1.12, 0], [0, 0, 1.11]]}, {"site": "Na", "mean": 0.93, "tensor": [[0.92, 0, 0], [0, 0.92, 0], [0, 0, 0.94]]}, {"site": "O", "mean": -2.04, "tensor": [[-2.03, 0, 0], [0, -2.03, 0], [0, 0, -2.05]]}], "infrared_active_frequencies_cm-1": [83, 154, 253, 292], "permittivity_that_each_adds": [3.92, 1.6, 2.55, 0.69], "other_optical_frequencies_cm-1": [87, 110, 185, 222, 273, 308], "highest_polar_longitudinal_frequency_cm-1": 402}, "structure": {"origin_choice": 2, "cell": {"a": 4.05, "c": 6.498}, "sites": [["Rb", "2c", 0.25, 0.25, 0.357], ["Na", "2a", 0.75, 0.25, 0], ["O", "2c", 0.25, 0.25, 0.8063]], "relaxed_in": "r²SCAN", "starting_structure": "a calculated one from the Materials Project"}, "ground_state": {"method": "r²SCAN", "program": "dft", "energy_above_hull_meV_per_atom": 0, "magnetic_order": "none"}, "notes_on_the_results": {"notes": ["Of the 8.77 that the ions add to the mean permittivity, 3.92 comes from the vibration at 83 cm⁻¹ (kinetic energy 41% Na, 31% Rb and 27% O), 2.55 from that at 253 cm⁻¹ (60% O and 40% Na) and 1.60 from that at 154 cm⁻¹ (52% O, 29% Rb and 19% Na). The polar vibrations' mean frequency, weighted by what each adds and taken over inverse squares, is 114 cm⁻¹.", "The lowest optical vibration's kinetic energy is 41% Na, 31% Rb and 27% O, and the highest one's 98% O.", "The structure's symmetry forbids piezoelectricity.", "The remaining notes are on the crystal's structure and ground state.", "Learned potentials relaxed some other structures of this formula and put them higher, and DFT didn't calculate them, so one may still be lower."]}, "run_times": {"this_property": ["r²SCAN DFPT Γ-point phonons, permittivity and Born charges with their ground state (6 atoms, 96 k-points, further k-points of its own for the field's response): 20 s on 4 vCPUs (AMD EPYC)."]}}